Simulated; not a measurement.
{"formula": "ScHf3Zr2N6", "space_group": "C2/m", "property": "plasma frequency and Fermi velocity", "method": {"name": "r²SCAN", "program": "The DFT code and BoltzTraP2 26.3.1", "known_error": "In our tests on 28 metals, its plasma frequencies missed the measured ones by 13% in the median and were mostly too high, most of all in the magnets Fe and FeSn, at 1.7 and 2.6 times the measured."}, "notes": ["BoltzTraP2 interpolated the bands from 8004 irreducible k-points. The sums over the Fermi surface are at 300 K, without spin–orbit coupling. The plasma frequency is Drude's, unscreened. All electrons are taken to have one mean free path λ, which isn't calculated. Correlations that make electrons heavier are left out."], "structure": {"cell": {"a": 14.005, "b": 3.208, "c": 6.434, "beta": 103.42}, "sites": [["Sc", "2a", 0, 0, 0], ["Hf", "2c", 0, 0, 0.5], ["Hf", "4i", 0.3331, 0, 0.1661], ["Zr", "4i", 0.3313, 0, 0.6645], ["N", "4i", 0.1617, 0, 0.5893], ["N", "4i", 0.1659, 0, 0.0758], ["N", "4i", 0.4985, 0, 0.2519]], "relaxed_in": "r²SCAN", "starting_structure": "a calculated one from the Alexandria database"}, "values": {"plasma_frequency_eV": 5.84, "rms_fermi_velocity_1e5_m_per_s": 7.32, "resistivity_times_mean_free_path_1e-16_ohm_m2": 11.4, "lowest_plasma_frequency_eV": 4.8, "highest_plasma_frequency_eV": 6.61, "resistivity_times_mean_free_path_along_best_axis_1e-16_ohm_m2": 9.48, "resistivity_times_mean_free_path_along_worst_axis_1e-16_ohm_m2": 14.4}, "ground_state": {"method": "r²SCAN", "program": "dft", "energy_above_hull_meV_per_atom": 31, "magnetic_order": "none"}, "notes_on_the_results": {"notes": ["The plasma frequency is 6.61 eV along b, 5.96 along c and 4.80 normal to the bc plane, with a root mean square of 5.84. On their own k-mesh, these sums have 0.29 states per eV and atom at the Fermi level.", "The resistivity times λ is 9.48 × 10⁻¹⁶ Ω m² along b, 11.3 at 3° from c and 14.4 at 3° from the normal to the bc plane, with a harmonic mean of 11.4."]}, "run_times": {"this_property": ["r²SCAN single point with band energies, 14 runs (12 atoms, 288 k-points): from 10 s (bands at 144 k-points) to 33 s (bands at 1,517 k-points) on 16 vCPUs (AMD EPYC), summing to 5.6 min.", "BoltzTraP2, band interpolation and Boltzmann transport, 4 runs (12 atoms, 6 bands): from 15 s (144 irreducible k-points) to 87 s (3,033 irreducible k-points) on 4 vCPUs (AMD EPYC), summing to 2.4 min.", "BoltzTraP2, band interpolation and Boltzmann transport (12 atoms, 6 bands, 8,004 irreducible k-points): 3.0 min on 32 vCPUs (Intel Xeon).", "Together these used 3.3 vCPU-hours."]}}